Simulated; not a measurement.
{"formula": "Ca2LaZn4", "space_group": "Immm", "property": "optical response and colour of a metal", "method": {"name": "r²SCAN", "program": "dft", "known_error": "In our tests on 21 metals, its reflectance near 633 nm missed the measured one by 4 percentage points in the median, but by 19 to 28 in copper, TiN and AuAl₂, and in an earlier test by 38 in VN."}, "notes": ["The spectrum is that of independent particles, without local fields or spin–orbit coupling. The free electrons' damping isn't calculated, but taken as 0.1 eV. The transitions between bands are smeared by 0.1 eV, and their lifetimes, which would smooth peaks and dips, are left out.", "A reflectance is a flat surface's at normal incidence, and the colour is that of its mirror reflection in daylight. They and ε are means over polarisations. The film is free-standing and has that mean ε, and the sunlight is AM1.5G. The sphere is far smaller than the wavelength, and a value for a range is a mean over photon energy.", "r²SCAN misplaces the f levels of La, so the transitions from or to them are unreliable.", "The lowest plasmon is taken as the first energy at which ε₁ rises through zero with an ε₂ under 2, or under 5 if that zero is sharp. The strongest peak of energy loss can lie far higher. Over 8 eV ε₁ often grazes zero, so the plasmon can be many eV wide, and another zero could have counted. Its energy hasn't been tested against measurement."], "values": {"unscreened_plasma_energy_of_free_electrons_eV": 3.64, "least_unscreened_plasma_energy_over_polarisations_eV": 2.61, "polarisation_of_plasmon_and_onset": "along a", "lowest_plasmon_eV": 11.48, "interband_onset_eV": null, "reflectance_percent": {"450 nm": 64, "550 nm": 66, "633 nm": 74, "650 nm": 73}, "permittivity_at_633_nm": {"ε1": -14, "ε2": 11}, "interband_ε2": {"0.5 eV": 89, "0.75 eV": 60, "1 eV": 34, "1.25 eV": 24, "1.5 eV": 21, "2 eV": 9.9, "3 eV": 3.9, "5 eV": 5.5}, "plasmonic_quality_−ε1/ε2_at_633_nm": 1.2, "colour_CIELAB": {"L*": 86, "a*": 3, "b*": 4, "C*": 5}, "sunlight_absorbed_by_an_opaque_piece_percent": 30, "daylight_through_a_10_nm_film_percent": 40, "width_of_hyperbolic_range_eV": 0.0, "absorption_of_a_small_sphere_in_water_um2_per_um3": {"400 to 700 nm": 35, "700 to 1350 nm": 4.7}, "mean_interband_ε2_from_800_to_2500_nm": 42}, "structure": {"cell": {"a": 3.987, "b": 4.519, "c": 19.298}, "sites": [["Ca", "4i", 0, 0, 0.312], ["La", "2b", 0, 0.5, 0.5], ["Zn", "4i", 0, 0, 0.1346], ["Zn", "4j", 0.5, 0, 0.4337]], "relaxed_in": "r²SCAN", "starting_structure": "a calculated one from the Alexandria database"}, "ground_state": {"method": "r²SCAN", "program": "dft", "energy_above_hull_meV_per_atom": 18, "magnetic_order": "none"}, "notes_on_the_results": {"notes": ["The free electrons' plasma energy is 3.64 eV (4.5 along a, 3.5 along b and 2.6 along c). The plasmon is given for light polarised along a, where the crystal conducts best. That polarisation's ε₁ first rises through zero at 3.97 eV, but with an ε₂ of 3.3 that is too damped to count as a plasmon. With such a loss a zero counts only if its width is under a fifth of its energy, and this one's width is 2.07 eV. The lowest zero that is sharp, or has little loss, is the plasmon at 11.48 eV.", "Up to 8 eV, the mean ε₂ of the transitions between bands has a local peak of 6.8 at 4.6 eV. For light polarised along a, the ε₂ of the transitions between bands is already over 1 at 0.3 eV, the lowest energy that is looked at, so no onset is given. A clear window, in which it stays under 1 just above the plasmon, is looked for only where the plasmon lies under 5 eV.", "At 633 nm, depending on the polarisation, it reflects 69% along a, 75% along b and 77% along c, a contrast of 8 points.", "Between 0.5 and 5 eV, a small sphere of it in water absorbs with its most prominent peak at 3.27 eV, where its cross-section for each volume is 114 μm² per μm³ and ε is −3.4 + 2.4i for the polarisation that absorbs most. The sphere's plasmon needs ε₁ near −3.5 and a small ε₂.", "From 4.55 eV to 5.11 eV, ε₁ is negative for one polarisation and positive for another, and that is the widest of several such stretches. But to count as hyperbolic it has to be larger in size than ε₂ in both, and no such range is 0.05 eV wide. Within that stretch it comes nearest at 4.88 eV, where ε is −0.64 + 4.3i along a, −2.9 + 7.3i along b and 1.3 + 5.4i along c."]}, "run_times": {"this_property": ["r²SCAN single point with independent-particle optics (7 atoms, 392 k-points, 71 empty bands, k·p interpolation between the k-points): 18 min on 4 vCPUs (AMD EPYC)."]}}